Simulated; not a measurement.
{"formula": "ZnSnBiSb", "space_group": "R3m", "property": "Mössbauer parameters", "of": {"nucleus": "121Sb"}, "method": {"name": "r²SCAN+rVV10", "program": "dft", "known_error": "In our tests its isomer shifts missed 16 measured ones by 0.5 mm/s on average, and its quadrupole couplings missed 83 measured ones of various elements, three of them Sb's, by 10% in the median."}, "notes": ["The parameters are for atoms at rest. Velocities are for the γ ray of 37.13 keV. The coupling is eQVzz, for the ground level's tabulated quadrupole moment Q of −543 mb (Stone, IAEA, INDC(NDS)-0833, 2021).", "The isomer shift is against InSb, from the density at the nucleus by a straight line that is fitted to the measured shifts of 16 sites. In our tests that line put InSb itself at +0.47 mm/s, and not at zero. How well it ranks similar crystals hasn't been tested.", "Spin–orbit coupling is left out, which can move the gradients at and beside Sn, Bi and Sb. In our tests it moved some heavy elements' by next to nothing, and Bi's in Bi₂Se₃ by over half."], "structure": {"cell": {"a": 4.526, "c": 21.973}, "sites": [["Zn", "3a", 0, 0, 0], ["Sn", "3a", 0, 0, 0.4872], ["Bi", "3a", 0, 0, 0.356], ["Sb", "3a", 0, 0, 0.877]], "relaxed_in": "r²SCAN+rVV10", "starting_structure": "a calculated one from the Alexandria database"}, "values": {"sites": {"Sb": {"isomer_shift_mm_per_s": -0.92, "quadrupole_coupling_mm_per_s": 6.52, "Vzz_1e21_V_per_m2": -14.9, "asymmetry": 0, "Vzz_axis": "along c (towards a neighbouring Zn)"}}}, "ground_state": {"method": "r²SCAN+rVV10", "program": "dft", "energy_above_hull_meV_per_atom": 84, "magnetic_order": "none"}, "notes_on_the_results": {"notes": ["By Löwdin's projections, Sb's valence shell holds 1.69 s and 3.51 p electrons, of which the p orbital along the axis of Vzz holds 1.34 electrons, and the two across it 1.09 each on average. These counts move charge from anions to cations, so they compare only between sites with like neighbours, and to about 0.03 electron. In our tests such counts followed large changes of a gradient, but not always those of about 10%. In a few test crystals an s electron was worth about −19 mm/s of shift, and a p electron +1.", "The remaining notes are on the crystal's structure and ground state.", "Spin–orbit coupling takes the ground state's density of states at the Fermi level from 0.15 to 0.18 per eV per atom."]}, "run_times": {"this_property": ["r²SCAN+rVV10 single point with electric field gradients, 2 runs (4 atoms): 13 s (2,916 k-points) and 31 s (8,788 k-points) on 16 vCPUs (AMD EPYC).", "r²SCAN+rVV10 single point (4 atoms, 1,728 k-points): 40 s on 4 vCPUs (AMD EPYC).", "Together these used 14 vCPU-minutes."]}}